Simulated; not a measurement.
{"formula": "SrZrO3", "space_group": "Pnma", "property": "core-level binding energy in X-ray photoemission", "of": {"line": "O 1s"}, "method": {"name": "HSE06 without the valence electrons' spin–orbit coupling, with a core electron taken out of one atom in a supercell of 80 atoms, and the valence electrons relaxed (ΔSCF)", "program": "dft", "known_error": "In our tests without moments, this calculation in HSE06 missed 25 measured lines of B to Ti by 0.45 eV on average, mostly on the low side."}, "notes": ["The hole leaves the supercell charged. The DFT code adds 0.47 eV for its periodic images, with the electrons' permittivity of 4.2 to 4.3 that it gives in r²SCAN.", "Counted from the valence band's top, an energy tells as much of that top as of the atom's charge, and a spectrum that is counted from the Fermi level would lie higher.", "The sites of O are numbered as the structure lists them, and a value without a site is the mean over its atoms.", "The energies are the calculation's own, with no measured line to set their scale. In the supercell, the DFT code's search for a lower state of the electrons was off. Satellites, vibrations and surfaces are left out.", "The remaining notes are on the crystal's structure and ground state.", "The gap in r²SCAN is typically 20 to 30% too narrow, by our tests."], "structure": {"cell": {"a": 5.839, "b": 8.209, "c": 5.794}, "sites": [["Sr", "4c", 0.0303, 0.25, 0.4933], ["Zr", "4a", 0, 0, 0], ["O", "4c", 0.4814, 0.25, 0.5744], ["O", "8d", 0.2147, 0.5393, 0.7145]], "relaxed_in": "r²SCAN", "starting_structure": "a measured one from the Crystallography Open Database"}, "values": {"binding_energy_from_the_valence_band_top_eV": 526.0, "binding_energy_from_the_valence_band_top_by_site_eV": {"O1": 526.0, "O2": 526.01}, "counted_from": "the valence band's top"}, "ground_state": {"method": "r²SCAN", "program": "dft", "energy_above_hull_meV_per_atom": 0, "magnetic_order": "none"}, "notes_on_the_results": {"notes": ["The same calculation in plain r²SCAN gives a mean of 527.41 eV. Part of that difference is the core's own, and alike in all of the element's crystals."]}, "run_times": {"this_property": ["HSE06 single point (20 atoms, 16 k-points): 11 s on 16 vCPUs (AMD EPYC).", "r²SCAN DFPT permittivity and Born charges with their ground state (20 atoms, 36 k-points, further k-points of its own for the field's response): 1.8 min on 4 vCPUs (Intel Xeon).", "pydefect, image-charge correction: 2 s on 4 vCPUs (Intel Xeon).", "HSE06 ΔSCF core-level binding energy from a ground state and a spin-polarised core-hole run, 2 runs (80 atoms, 4 k-points): 28 to 34 min each on 32 vCPUs (AMD EPYC).", "r²SCAN single point (20 atoms, 16 k-points): 9 s on 4 vCPUs (AMD EPYC).", "r²SCAN ΔSCF core-level binding energy from a ground state and a spin-polarised core-hole run, 2 runs (80 atoms, 4 k-points): 56 to 72 s each on 16 vCPUs (AMD EPYC).", "Together these used 34 vCPU-hours."]}}